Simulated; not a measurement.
{"formula": "BaSrCaMgSi2O8", "space_group": "P3m1", "property": "effective masses", "method": {"name": "r²SCAN without spin–orbit coupling or phonons, as the bare bands' conductivity masses, averaged over each edge's carriers at 300 K", "program": "The DFT code and BoltzTraP2 26.3.1", "known_error": "We have no test on bands as narrow as its holes', whose masses depend strongly on the functional, and whose real carriers often hop as small polarons, while in our tests the electrons' masses of 12 semiconductors were 8% off HSE06's."}, "notes": ["A carrier's mass is the harmonic mean over directions.", "The distance to the next band is the least at one k-point, among the states within 0.1 eV of the edge.", "The remaining notes are on the crystal's structure and ground state.", "The gap in r²SCAN is typically 20 to 30% too narrow, by our tests."], "values": {"electron_mass_mₑ": 0.45, "electron_masses_by_direction_mₑ": {"in the ab plane": 0.41, "along c": 0.55}, "electron_density_of_states_mass_mₑ": 0.44, "effective_density_of_conduction_states_at_300_K_per_cm3": 7.4e+18, "conduction_bottom_at": "Γ", "distance_to_the_next_conduction_band_eV": 0.36, "hole_mass_mₑ": 4.4, "hole_masses_by_direction_mₑ": {"in the ab plane": 8.8, "along c": 2.2}, "hole_density_of_states_mass_mₑ": 9.4, "effective_density_of_valence_states_at_300_K_per_cm3": 7.2e+20, "valence_top_at": "K", "distance_to_the_next_valence_band_eV": 0.05}, "structure": {"cell": {"a": 5.463, "c": 6.908}, "sites": [["Ba", "1a", 0, 0, 0], ["Sr", "1b", "1/3", "2/3", 0.3441], ["Ca", "1c", "2/3", "1/3", 0.6645], ["Mg", "1a", 0, 0, 0.5009], ["Si", "1b", "1/3", "2/3", 0.7739], ["Si", "1c", "2/3", "1/3", 0.2262], ["O", "1b", "1/3", "2/3", 0.0046], ["O", "1c", "2/3", "1/3", 0.9923], ["O", "3d", 0.1747, 0.8253, 0.6783], ["O", "3d", 0.8247, 0.1753, 0.3231]], "relaxed_in": "r²SCAN", "starting_structure": "a calculated one from the Materials Project"}, "ground_state": {"method": "r²SCAN", "program": "dft", "energy_above_hull_meV_per_atom": 14, "magnetic_order": "none"}, "run_times": {"this_property": ["r²SCAN single point with band energies, 2 runs (14 atoms, 72 k-points): 15 s (bands at 31 k-points) and 18 s (bands at 38 k-points) on 4 vCPUs (AMD EPYC).", "r²SCAN single point with band energies, 4 runs (14 atoms, 72 k-points): from 13 s (bands at 230 k-points) to 30 s (bands at 320 k-points) on 16 vCPUs (AMD EPYC), summing to 75 s.", "BoltzTraP2, band interpolation and Boltzmann transport (14 atoms, 9 bands, 516 irreducible k-points): 19 s on 4 vCPUs (Intel Xeon).", "Together these used 23 vCPU-minutes."]}}